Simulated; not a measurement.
{"formula": "CsYbSe2", "space_group": "P6_3/mmc", "property": "a calculation that gave no result", "of": {"calculation": "harmonic phonons", "settings": {"functional": "r2SCAN"}}, "method": {"name": "harmonic phonons, for the crystal as relaxed in r²SCAN+rVV10", "program": "dft"}, "notes": ["The remaining notes are on the crystal's structure and ground state.", "r²SCAN binds trivalent Yb too weakly, by about 0.6 eV for each Yb atom beyond its usual error, and divalent YbCl₂ by 0.4, in our tests against measurement. It also puts Yb's filled 4f levels too high, which narrows the gap of a compound of divalent Yb or closes it.", "r²SCAN+rVV10 can give a metal moments that are too large, or that the real one lacks, and can choose the wrong order."], "caution": "The crystal's structure or ground state is in some doubt; see the notes after the results.", "structure": {"cell": {"a": 4.2, "c": 16.443}, "sites": [["Cs", "2c", "1/3", "2/3", 0.25], ["Yb", "2a", 0, 0, 0], ["Se", "4f", "1/3", "2/3", 0.5915]], "relaxed_in": "r²SCAN+rVV10", "starting_structure": "a measured one from the Crystallography Open Database"}, "ground_state": {"method": "r²SCAN+rVV10", "program": "dft", "energy_above_hull_meV_per_atom": 1, "magnetic_order": "antiferromagnetic"}, "notes_on_the_results": {"notes": ["It was stopped before it finished.", "The remaining notes are on the crystal's structure and ground state.", "With an open 4f shell on Yb, the crystal may really have a gap: in our tests r²SCAN left none in NaYbS₂, to which HSE06 gave 2.2 eV."]}, "run_times": {"this_calculation": ["r²SCAN+rVV10 single point, 13 runs (spin-polarised): from 4.1 min (16 atoms, 192 k-points) to 1.7 h (32 atoms, 96 k-points) on 16 vCPUs, summing to 7.5 h.", "r²SCAN+rVV10 single point, 17 runs (spin-polarised): from 13 min (16 atoms, 192 k-points) to 2.4 h (32 atoms, 96 k-points) on 32 vCPUs, summing to 21 h.", "r²SCAN+rVV10 single point, with its SCF unconverged, 30 runs (spin-polarised): from 29 min (16 atoms, 192 k-points) to 2.5 h (32 atoms, 96 k-points) on 16 vCPUs (AMD EPYC), summing to 36 h.", "Together these used 1371 vCPU-hours."]}}